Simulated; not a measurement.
{"formula": "Mg3Cu", "space_group": "Pnma", "property": "relaxed structure and formation energy", "method": {"name": "r²SCAN", "program": "dft", "known_error": "On alloys and other crystals with few anions or none in our tests, it missed measured formation enthalpies by 0.05 eV per atom and volumes by 1.5% on average. Its competing phases and elements may have used any of our builds. Put on one zero, their energies agreed within 0.13 meV per atom in nine of ten, but about one magnetic run in fifty ended in another state."}, "notes": ["A learned potential took the relaxation's first steps, and DFT finished it. No distortion of lower symmetry was looked for, except any that an order of spins or orbitals brings, so the crystal may be unstable against one.", "The hull is built from a list of measured and predicted phases of these elements, in the same method. Most of those were relaxed by a learned potential and then loosely by DFT, which in a few left the potential's cell as it was.", "In our tests the cohesive energies of 22 transition metals missed by 0.4 eV per atom on average, and a compound carries its elements' errors in proportion.", "The states at the Fermi level are averaged over about 0.1 eV.", "A label such as Mg1 counts that element's sites, in the structure's order.", "The formation energy is relative to hcp Mg and fcc Cu."], "structure": {"cell": {"a": 7.309, "b": 8.123, "c": 5.224}, "sites": [["Mg", "4c", 0.0282, 0.25, 0.1041], ["Mg", "8d", 0.1704, 0.0601, 0.6209], ["Cu", "4c", 0.3732, 0.25, 0.9208]], "relaxed_in": "r²SCAN", "before_relaxation": {"source": "a calculated one from the Alexandria database", "space_group": "Pnma", "cell": {"a": 7.296, "b": 8.264, "c": 5.239}, "sites": [["Mg", "4c", 0.0259, 0.25, 0.104], ["Mg", "8d", 0.1705, 0.059, 0.6231], ["Cu", "4c", 0.3727, 0.25, 0.9225]]}}, "values": {"formation_energy_eV_per_atom": -0.037, "energy_above_hull_meV_per_atom": 34, "cohesive_energy_eV_per_atom": 2.29, "band_gap_eV": 0.0, "states_at_fermi_level_per_eV_per_atom": 0.34, "unenhanced_sommerfeld_coefficient_mJ_per_K2_per_mol_of_atoms": 0.79, "density_g_per_cm3": 2.92, "volume_Å3_per_atom": 19.38, "magnetic_order": "none", "dimensions_of_bonding": 3, "is_polar": false, "nearest_neighbours_Å": {"Mg–Cu": 2.65}, "neighbours": {"Mg1": "3 Cu (1 at 2.70, 1 at 2.73 and 1 at 2.97 Å) and 10 Mg at 3.14 to 3.35 Å", "Mg2": "3 Cu (1 at 2.65, 1 at 2.67 and 1 at 2.75 Å) and 9 Mg at 2.96 to 3.35 Å", "Cu": "9 Mg at 2.65 to 2.97 Å"}, "lowest_mixture_of_other_formulas": [{"formula": "Mg2Cu", "space_group": "Fddd", "share_of_atoms": 0.75, "formation_energy_eV_per_atom": -0.095, "structure_is_from": "the Materials Project"}, {"formula": "Mg", "share_of_atoms": 0.25}], "energy_above_that_mixture_meV_per_atom": 34}, "notes_on_the_results": {"notes": ["Another structure of this formula, one built by analogy with a form of Mg₃Au, in space group P-3c1, lies 6 meV per atom below the crystal. That structure has a formation energy of −0.043 eV per atom and 18.9 Å³ per atom, and is listed with 24 atoms in its primitive cell. On its own mesh of k-points, that structure's gap is zero in r²SCAN.", "No moments survive from a start with parallel spins."]}, "run_times": {"relaxation_and_ground_state": ["The learned potential PET-MAD, first guess at the structure, which DFT may not use (16 atoms): 9 s on 4 vCPUs (AMD EPYC).", "r²SCAN single point, 2 runs (16 atoms): 18 s (120 k-points, light settings) and 21 s (36 k-points, spin-polarised) on 4 vCPUs (AMD EPYC).", "r²SCAN single point, 2 runs (16 atoms): 5 s (120 k-points, spin-polarised, light settings) and 7 s (280 k-points) on 16 vCPUs (AMD EPYC).", "r²SCAN relaxation (16 atoms, 120 k-points, 6 steps): 11 s on 16 vCPUs (AMD EPYC).", "r²SCAN single point with band energies (16 atoms, 144 k-points, bands at 145 k-points): 16 s on 16 vCPUs (AMD EPYC).", "Together these used 14 vCPU-minutes."]}}